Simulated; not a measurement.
{"formula": "V2SiO4", "space_group": "Pnma", "property": "infrared spectrum", "method": {"name": "r²SCAN+U (U = 1 eV on V), from the harmonic vibrations at Γ and the Born charges, with those charges from Berry phases, and with the electronic permittivity in HSE06", "program": "dft", "known_error": "In our tests of r²SCAN on 200 measured infrared and Raman lines of 41 crystals, half of the frequencies were within 1.6% and nine in ten within 7%, soft ones worst, but no intensity was compared with a measurement; none of those tests was on a magnet."}, "notes": ["In our tests HSE06's electronic permittivity was 5% below the measured one in MnO, and 7 to 25% below PBEsol+U's in four oxides.", "By symmetry, the optical modes are 11Ag + 7B1g + 11B2g + 7B3g, seen in Raman spectra alone; 13B1u + 9B2u + 13B3u, seen in infrared spectra alone; and 10Au, seen in neither.", "Only a few kinds of bond are examined in naming a mode's motion, so it may also stretch others.", "The magnetic order has less symmetry than the atoms, and the modes are averaged over its domains, so any splitting that it causes is left out.", "The lines are at their harmonic, transverse frequencies. Stability away from Γ wasn't calculated. Intensities are areas, averaged over directions and for a mole of the formula as it's written. A relative one has the largest as 100, and is null where symmetry forbids the line. Brackets give the direction of the field that is absorbed. Only the main shares of the kinetic energy are given.", "The remaining notes are on the crystal's structure and ground state.", "A non-collinear magnetic order, of which none was calculated, may be lower.", "In our tests on oxides, the gap in r²SCAN with a U missed measured ones by 0.5 eV on average, and was about as often too wide as too narrow.", "r²SCAN+U can choose the wrong magnetic order, or give one to a crystal that really has none."], "caution": "Some of these results are doubtful; see the notes after them.", "structure": {"cell": {"a": 10.484, "b": 6.076, "c": 4.862}, "sites": [["V", "4a", 0, 0, 0], ["V", "4c", 0.2274, 0.25, 0.494], ["Si", "4c", 0.4053, 0.25, 0.9281], ["O", "4c", 0.05, 0.25, 0.7066], ["O", "4c", 0.405, 0.25, 0.2605], ["O", "8d", 0.1614, 0.5362, 0.2786]], "relaxed_in": "r²SCAN+U (U = 1 eV on V)", "starting_structure": "a calculated one from the Alexandria database"}, "values": {"infrared_active_lines": 35, "strongest_line_cm-1": 954, "its_intensity_km_per_mol": 801, "total_intensity_km_per_mol": 3892, "highest_polar_longitudinal_frequency_cm-1": 1042, "lines": [{"frequency_cm-1": 104, "symmetry": "Au", "relative_intensity": null, "raman_active": false, "kinetic_energy": "V 52%, O 34%"}, {"frequency_cm-1": 125, "symmetry": "B3u (∥ a)", "relative_intensity": 0, "raman_active": false, "kinetic_energy": "V 48%, O 33%, Si 19%"}, {"frequency_cm-1": 140, "symmetry": "B3g", "relative_intensity": null, "raman_active": true, "kinetic_energy": "V 62%, O 28%"}, {"frequency_cm-1": 156, "symmetry": "Ag", "relative_intensity": null, "raman_active": true, "kinetic_energy": "V 67%, O 24%"}, {"frequency_cm-1": 167, "symmetry": "B2u (∥ b)", "relative_intensity": 0, "raman_active": false, "kinetic_energy": "V 76%, O 23%"}, {"frequency_cm-1": 169, "symmetry": "Au", "relative_intensity": null, "raman_active": false, "kinetic_energy": "V 63%, O 32%"}, {"frequency_cm-1": 170, "symmetry": "B1u (∥ c)", "relative_intensity": 0, "raman_active": false, "kinetic_energy": "V 70%, O 23%"}, {"frequency_cm-1": 193, "symmetry": "B1u (∥ c)", "relative_intensity": 0, "raman_active": false, "kinetic_energy": "V 68%, O 28%"}, {"frequency_cm-1": 194, "symmetry": "Ag", "relative_intensity": null, "raman_active": true, "kinetic_energy": "V 49%, O 29%, Si 22%"}, {"frequency_cm-1": 198, "symmetry": "B2g", "relative_intensity": null, "raman_active": true, "kinetic_energy": "V 64%, O 19%, Si 17%"}, {"frequency_cm-1": 207, "symmetry": "B3u (∥ a)", "relative_intensity": 0, "raman_active": false, "kinetic_energy": "V 81%"}, {"frequency_cm-1": 218, "symmetry": "Au", "relative_intensity": null, "raman_active": false, "kinetic_energy": "V 81%"}, {"frequency_cm-1": 221, "symmetry": "B2u (∥ b)", "relative_intensity": 0, "raman_active": false, "kinetic_energy": "V 81%, O 19%"}, {"frequency_cm-1": 224, "symmetry": "B2g", "relative_intensity": null, "raman_active": true, "kinetic_energy": "V 46%, O 39%, Si 15%"}, {"frequency_cm-1": 227, "symmetry": "B1g", "relative_intensity": null, "raman_active": true, "kinetic_energy": "V 60%, Si 21%, O 19%"}, {"frequency_cm-1": 228, "symmetry": "B1u (∥ c)", "relative_intensity": 0, "raman_active": false, "kinetic_energy": "V 84%"}, {"frequency_cm-1": 235, "symmetry": "B3u (∥ a)", "relative_intensity": 0, "raman_active": false, "kinetic_energy": "V 93%"}, {"frequency_cm-1": 251, "symmetry": "B2u (∥ b)", "relative_intensity": 0, "raman_active": false, "kinetic_energy": "V 82%"}, {"frequency_cm-1": 257, "symmetry": "B1u (∥ c)", "relative_intensity": 0, "raman_active": false, "kinetic_energy": "V 78%"}, {"frequency_cm-1": 265, "symmetry": "Au", "relative_intensity": null, "raman_active": false, "kinetic_energy": "V 94%"}, {"frequency_cm-1": 287, "symmetry": "B3g", "relative_intensity": null, "raman_active": true, "kinetic_energy": "O 78%, Si 21%"}, {"frequency_cm-1": 288, "symmetry": "B3u (∥ a)", "relative_intensity": 0, "raman_active": false, "kinetic_energy": "V 88%"}, {"frequency_cm-1": 290, "symmetry": "B1g", "relative_intensity": null, "raman_active": true, "kinetic_energy": "O 48%, V 32%, Si 20%"}, {"frequency_cm-1": 298, "symmetry": "Ag", "relative_intensity": null, "raman_active": true, "kinetic_energy": "V 44%, O 36%, Si 20%"}, {"frequency_cm-1": 307, "symmetry": "B1g", "relative_intensity": null, "raman_active": true, "kinetic_energy": "O 97%", "motion": "turns SiO₄ groups"}, {"frequency_cm-1": 308, "symmetry": "B2g", "relative_intensity": null, "raman_active": true, "kinetic_energy": "V 36%, O 34%, Si 30%"}, {"frequency_cm-1": 316, "symmetry": "Ag", "relative_intensity": null, "raman_active": true, "kinetic_energy": "O 47%, Si 27%, V 26%", "motion": "shifts SiO₄ groups"}, {"frequency_cm-1": 321, "symmetry": "B2g", "relative_intensity": null, "raman_active": true, "kinetic_energy": "O 42%, V 36%, Si 22%", "motion": "shifts SiO₄ groups"}, {"frequency_cm-1": 331, "symmetry": "B3g", "relative_intensity": null, "raman_active": true, "kinetic_energy": "O 58%, V 29%", "motion": "stretches V–O"}, {"frequency_cm-1": 344, "symmetry": "Au", "relative_intensity": null, "raman_active": false, "kinetic_energy": "O 67%, V 32%", "motion": "turns SiO₄ groups"}, {"frequency_cm-1": 345, "symmetry": "B2u (∥ b)", "relative_intensity": 3, "raman_active": false, "kinetic_energy": "O 77%, V 23%", "motion": "turns SiO₄ groups"}, {"frequency_cm-1": 347, "symmetry": "B1u (∥ c)", "relative_intensity": 7, "raman_active": false, "kinetic_energy": "V 55%, O 25%, Si 20%"}, {"frequency_cm-1": 352, "symmetry": "B3u (∥ a)", "relative_intensity": 26, "raman_active": false, "kinetic_energy": "V 51%, O 32%, Si 17%", "motion": "stretches V–O"}, {"frequency_cm-1": 367, "symmetry": "B2u (∥ b)", "relative_intensity": 10, "raman_active": false, "kinetic_energy": "V 49%, O 34%, Si 17%"}, {"frequency_cm-1": 369, "symmetry": "Au", "relative_intensity": null, "raman_active": false, "kinetic_energy": "O 49%, V 42%", "motion": "stretches V–O"}, {"frequency_cm-1": 371, "symmetry": "Ag", "relative_intensity": null, "raman_active": true, "kinetic_energy": "O 96%", "motion": "turns SiO₄ groups"}, {"frequency_cm-1": 373, "symmetry": "B2g", "relative_intensity": null, "raman_active": true, "kinetic_energy": "O 94%", "motion": "turns SiO₄ groups"}, {"frequency_cm-1": 378, "symmetry": "B3g", "relative_intensity": null, "raman_active": true, "kinetic_energy": "O 96%", "motion": "turns SiO₄ groups"}, {"frequency_cm-1": 379, "symmetry": "B1u (∥ c)", "relative_intensity": 0, "raman_active": false, "kinetic_energy": "O 78%, V 21%", "motion": "turns SiO₄ groups"}, {"frequency_cm-1": 379, "symmetry": "B1g", "relative_intensity": null, "raman_active": true, "kinetic_energy": "O 96%", "motion": "turns SiO₄ groups"}, {"frequency_cm-1": 382, "symmetry": "B3u (∥ a)", "relative_intensity": 2, "raman_active": false, "kinetic_energy": "O 86%", "motion": "turns SiO₄ groups"}, {"frequency_cm-1": 390, "symmetry": "B2u (∥ b)", "relative_intensity": 9, "raman_active": false, "kinetic_energy": "O 73%, V 22%", "motion": "turns SiO₄ groups"}, {"frequency_cm-1": 393, "symmetry": "Au", "relative_intensity": null, "raman_active": false, "kinetic_energy": "O 75%, V 20%", "motion": "turns SiO₄ groups"}, {"frequency_cm-1": 401, "symmetry": "B1u (∥ c)", "relative_intensity": 30, "raman_active": false, "kinetic_energy": "V 50%, O 37%", "motion": "stretches V–O"}, {"frequency_cm-1": 402, "symmetry": "B3u (∥ a)", "relative_intensity": 4, "raman_active": false, "kinetic_energy": "V 52%, O 38%", "motion": "stretches V–O"}, {"frequency_cm-1": 440, "symmetry": "B1g", "relative_intensity": null, "raman_active": true, "kinetic_energy": "O 99%", "motion": "bends SiO₄ groups"}, {"frequency_cm-1": 448, "symmetry": "B3g", "relative_intensity": null, "raman_active": true, "kinetic_energy": "O 96%", "motion": "bends SiO₄ groups"}, {"frequency_cm-1": 449, "symmetry": "Ag", "relative_intensity": null, "raman_active": true, "kinetic_energy": "O 88%", "motion": "bends SiO₄ groups"}, {"frequency_cm-1": 453, "symmetry": "B2u (∥ b)", "relative_intensity": 0, "raman_active": false, "kinetic_energy": "O 90%", "motion": "bends SiO₄ groups"}, {"frequency_cm-1": 453, "symmetry": "Au", "relative_intensity": null, "raman_active": false, "kinetic_energy": "O 92%", "motion": "bends SiO₄ groups"}, {"frequency_cm-1": 458, "symmetry": "B2g", "relative_intensity": null, "raman_active": true, "kinetic_energy": "O 96%", "motion": "bends SiO₄ groups"}, {"frequency_cm-1": 474, "symmetry": "B1u (∥ c)", "relative_intensity": 0, "raman_active": false, "kinetic_energy": "O 81%", "motion": "bends SiO₄ groups"}, {"frequency_cm-1": 480, "symmetry": "Au", "relative_intensity": null, "raman_active": false, "kinetic_energy": "O 75%, Si 17%", "motion": "bends SiO₄ groups"}, {"frequency_cm-1": 481, "symmetry": "B2u (∥ b)", "relative_intensity": 49, "raman_active": false, "kinetic_energy": "O 78%, Si 16%", "motion": "bends SiO₄ groups"}, {"frequency_cm-1": 492, "symmetry": "B3u (∥ a)", "relative_intensity": 27, "raman_active": false, "kinetic_energy": "O 84%", "motion": "bends SiO₄ groups"}, {"frequency_cm-1": 504, "symmetry": "B3u (∥ a)", "relative_intensity": 11, "raman_active": false, "kinetic_energy": "O 77%, Si 17%", "motion": "bends SiO₄ groups"}, {"frequency_cm-1": 512, "symmetry": "Ag", "relative_intensity": null, "raman_active": true, "kinetic_energy": "O 86%", "motion": "bends SiO₄ groups"}, {"frequency_cm-1": 527, "symmetry": "B1u (∥ c)", "relative_intensity": 6, "raman_active": false, "kinetic_energy": "O 89%", "motion": "bends SiO₄ groups"}, {"frequency_cm-1": 541, "symmetry": "B3g", "relative_intensity": null, "raman_active": true, "kinetic_energy": "O 87%", "motion": "bends SiO₄ groups"}, {"frequency_cm-1": 545, "symmetry": "B1u (∥ c)", "relative_intensity": 47, "raman_active": false, "kinetic_energy": "O 73%, Si 24%", "motion": "bends SiO₄ groups"}, {"frequency_cm-1": 549, "symmetry": "B1g", "relative_intensity": null, "raman_active": true, "kinetic_energy": "O 86%", "motion": "bends SiO₄ groups"}, {"frequency_cm-1": 553, "symmetry": "B2g", "relative_intensity": null, "raman_active": true, "kinetic_energy": "O 83%", "motion": "bends SiO₄ groups"}, {"frequency_cm-1": 562, "symmetry": "B3u (∥ a)", "relative_intensity": 0, "raman_active": false, "kinetic_energy": "O 73%, Si 23%", "motion": "bends SiO₄ groups"}, {"frequency_cm-1": 573, "symmetry": "Ag", "relative_intensity": null, "raman_active": true, "kinetic_energy": "O 79%, Si 20%", "motion": "bends SiO₄ groups"}, {"frequency_cm-1": 590, "symmetry": "B2g", "relative_intensity": null, "raman_active": true, "kinetic_energy": "O 79%, Si 19%", "motion": "bends SiO₄ groups"}, {"frequency_cm-1": 819, "symmetry": "Ag", "relative_intensity": null, "raman_active": true, "kinetic_energy": "O 98%", "motion": "stretches Si–O symmetrically"}, {"frequency_cm-1": 820, "symmetry": "B1u (∥ c)", "relative_intensity": 3, "raman_active": false, "kinetic_energy": "O 99%", "motion": "stretches Si–O symmetrically"}, {"frequency_cm-1": 826, "symmetry": "B3u (∥ a)", "relative_intensity": 0, "raman_active": false, "kinetic_energy": "O 99%", "motion": "stretches Si–O symmetrically"}, {"frequency_cm-1": 826, "symmetry": "B2g", "relative_intensity": null, "raman_active": true, "kinetic_energy": "O 97%", "motion": "stretches Si–O symmetrically"}, {"frequency_cm-1": 848, "symmetry": "Ag", "relative_intensity": null, "raman_active": true, "kinetic_energy": "O 60%, Si 40%", "motion": "stretches Si–O antisymmetrically"}, {"frequency_cm-1": 854, "symmetry": "B2g", "relative_intensity": null, "raman_active": true, "kinetic_energy": "O 60%, Si 40%", "motion": "stretches Si–O antisymmetrically"}, {"frequency_cm-1": 856, "symmetry": "B3u (∥ a)", "relative_intensity": 69, "raman_active": false, "kinetic_energy": "O 62%, Si 37%", "motion": "stretches Si–O antisymmetrically"}, {"frequency_cm-1": 867, "symmetry": "B2u (∥ b)", "relative_intensity": 80, "raman_active": false, "kinetic_energy": "O 60%, Si 39%", "motion": "stretches Si–O antisymmetrically"}, {"frequency_cm-1": 873, "symmetry": "Au", "relative_intensity": null, "raman_active": false, "kinetic_energy": "O 59%, Si 41%", "motion": "stretches Si–O antisymmetrically"}, {"frequency_cm-1": 874, "symmetry": "B3g", "relative_intensity": null, "raman_active": true, "kinetic_energy": "O 57%, Si 43%", "motion": "stretches Si–O antisymmetrically"}, {"frequency_cm-1": 882, "symmetry": "B1g", "relative_intensity": null, "raman_active": true, "kinetic_energy": "O 55%, Si 45%", "motion": "stretches Si–O antisymmetrically"}, {"frequency_cm-1": 916, "symmetry": "B1u (∥ c)", "relative_intensity": 0, "raman_active": false, "kinetic_energy": "O 59%, Si 40%", "motion": "stretches Si–O antisymmetrically"}, {"frequency_cm-1": 954, "symmetry": "B1u (∥ c)", "relative_intensity": 100, "raman_active": false, "kinetic_energy": "O 55%, Si 45%", "motion": "stretches Si–O antisymmetrically"}, {"frequency_cm-1": 955, "symmetry": "B3u (∥ a)", "relative_intensity": 0, "raman_active": false, "kinetic_energy": "O 55%, Si 45%", "motion": "stretches Si–O antisymmetrically"}, {"frequency_cm-1": 958, "symmetry": "Ag", "relative_intensity": null, "raman_active": true, "kinetic_energy": "O 56%, Si 43%", "motion": "stretches Si–O antisymmetrically"}, {"frequency_cm-1": 965, "symmetry": "B2g", "relative_intensity": null, "raman_active": true, "kinetic_energy": "O 57%, Si 43%", "motion": "stretches Si–O antisymmetrically"}]}, "ground_state": {"method": "r²SCAN+U", "program": "dft", "energy_above_hull_meV_per_atom": 27, "magnetic_order": "antiferromagnetic", "kind_of_order_is_decided_in_this_method": false}, "notes_on_the_results": {"notes": ["The second strongest line, at 867 cm⁻¹, is 80% as strong as the strongest, so a small error could make them change places.", "The Born charges, as means over directions and each element's atoms, are 1.96 for V, 3.18 for Si and −1.77 for O. A line's dipole needn't follow from the mean Born charges, since their principal values run from 1.33 to 2.43 for V and from −2.45 to −1.47 for O.", "The remaining notes are on the crystal's structure and ground state.", "The crystal lies 27 meV per atom above another structure of this formula, one from the Materials Project in space group Fd-3m.", "The magnetic order is undecided, since the lowest states are too close to rank with confidence.", "In its magnetic order, a distortion shifts atoms by up to 0.04 Å, which is averaged out in the structure that is given."]}, "run_times": {"this_property": ["r²SCAN+U finite-difference Γ-point phonons with their ground state (28 atoms, 48 k-points, spin-polarised): 41 min on 16 vCPUs (AMD EPYC).", "r²SCAN+U single point with Berry-phase polarisation, 43 runs (28 atoms, 90 k-points, spin-polarised): 2.4 to 5.2 min each on 16 vCPUs, summing to 2.3 h.", "HSE06 single point (28 atoms, 18 k-points, spin-polarised): 87 s on 16 vCPUs (AMD EPYC).", "HSE06 DFPT permittivity and Born charges with their ground state (28 atoms, 18 k-points, spin-polarised): 17 min on 32 vCPUs (AMD EPYC).", "Together these used 57 vCPU-hours."]}}